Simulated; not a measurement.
{"formula": "Sc3Bi2Se", "space_group": "Fddd", "property": "orbital make-up of the electronic states", "method": {"name": "r²SCAN, with Löwdin's projections of the states", "program": "our DFT code", "known_error": "In our tests on 61 crystals, our DFT code and VASP agreed within 0.05 eV on a centre and 1 point on a share nine times in ten, but another choice of orbitals often changes a share by 10 to 60% of itself, and typically moves a centre by 0.1 eV, or by 0.3 for an early metal's d and 0.7 for a metal's p."}, "notes": ["Our DFT code projects the states on free atoms' orbitals, made orthogonal by Löwdin's method, and our own script averages over energy, so counts and shares are approximate.", "A shell's centre is the mean energy of the middle 80% of its filled states, over all its element's atoms, and its marks are the means around their 10% and 90% points. Its count includes its share of the bonds, so a formally empty shell has one too.", "Energies are from the Fermi level, and states are counted down to −17 eV. A shell may have gaps between its marks, so its centre is a mean and needn't be a level. Weight in a distant band can pull a mark far out, and the centre too.", "Densities of states are of both spins, and are converged to about 5%, except beside narrow peaks and in dips. Those at the Fermi level are averaged over about 0.1 eV, so beside a steep edge they take in its tail.", "The rest of the states lies in shells that aren't named, such as most elements' outer s, or in no orbital, as between the atoms. Most metals' empty p shells aren't projected on, so their neighbours' counts and shares take in part of that weight.", "The d shell of Sc is wide enough to take in part of the neighbours' states, so its weight in the filled states and at the Fermi level can be too high.", "These states are calculated without spin–orbit coupling, which would split Bi 6p and Se 4p."], "values": {"filled_shells": {"Sc 3d": {"electrons_per_atom": 1.8, "centre_eV": -2.67, "lower_mark_eV": -7.2, "upper_mark_eV": -0.4}, "Bi 6s": {"electrons_per_atom": 1.7, "centre_eV": -11.47, "lower_mark_eV": -12.1, "upper_mark_eV": -10.4}, "Bi 6p": {"electrons_per_atom": 4.0, "centre_eV": -2.9, "lower_mark_eV": -4.8, "upper_mark_eV": -1.5}, "Se 4p": {"electrons_per_atom": 4.8, "centre_eV": -5.04, "lower_mark_eV": -5.8, "upper_mark_eV": -3.4}}, "states_at_the_fermi_level_per_eV_per_atom": 0.44, "mean_states_per_eV_per_atom_in_ranges_from_the_fermi_level": {"−1.5 to 0 eV": 0.25, "−0.3 to 0 eV": 0.31, "0 to 0.3 eV": 0.6, "0 to 1.5 eV": 1.36}, "shares_at_the_fermi_level_percent": {"Sc 3d": 85, "Bi 6p": 7, "Se 4p": 2, "the rest": 6}, "states_at_the_fermi_level_per_eV_per_atom_of_its_element": {"Sc 3d": 0.75, "Bi 6s": 0.003, "Bi 6p": 0.095, "Se 4p": 0.04}}, "structure": {"origin_choice": 2, "cell": {"a": 8.266, "b": 11.684, "c": 24.649}, "sites": [["Sc", "16e", 0.3572, 0.125, 0.125], ["Sc", "32h", 0.117, 0.369, 0.2115], ["Bi", "16g", 0.125, 0.125, 0.3769], ["Bi", "16g", 0.125, 0.125, 0.5439], ["Se", "16g", 0.125, 0.125, 0.0416]], "relaxed_in": "r²SCAN", "starting_structure": "a calculated one from the Alexandria database"}, "ground_state": {"method": "r²SCAN", "program": "our DFT code", "energy_above_hull_meV_per_atom": 47, "magnetic_order": "none"}, "notes_on_the_results": {"notes": ["Within 1.5 eV of the Fermi level the density of states, per eV and atom and averaged over about 0.1 eV, is highest (2.98) at the upper end of that range. Within 1.5 eV of the Fermi level it is lowest (0.14) at −0.75 eV."]}, "run_times": {"this_property": ["Our DFT code, r²SCAN single point with density of states (24 atoms, 6×6×6 k-mesh, 10×10×10 k-mesh for the density of states): 1.8 min on 16 vCPUs (AMD EPYC)."]}}